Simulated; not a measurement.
{"formula": "PtTeS", "space_group": "C2/m", "property": "plasma frequency and Fermi velocity", "method": {"name": "r²SCAN+rVV10", "program": "The DFT code and BoltzTraP2 26.3.1", "known_error": "In our tests on 28 metals, its plasma frequencies missed the measured ones by 13% in the median and were mostly too high, most of all in the magnets Fe and FeSn, at 1.7 and 2.6 times the measured."}, "notes": ["BoltzTraP2 interpolated the bands from 1180 irreducible k-points. The sums over the Fermi surface are at 300 K, without spin–orbit coupling. The plasma frequency is Drude's, unscreened. All electrons are taken to have one mean free path λ, which isn't calculated. Correlations that make electrons heavier are left out."], "values": {"plasma_frequency_eV": 1.78, "rms_fermi_velocity_1e5_m_per_s": 3.73, "resistivity_times_mean_free_path_1e-16_ohm_m2": 61.8, "lowest_plasma_frequency_eV": 1.61, "highest_plasma_frequency_eV": 1.94, "resistivity_times_mean_free_path_along_best_axis_1e-16_ohm_m2": 55.1, "resistivity_times_mean_free_path_along_worst_axis_1e-16_ohm_m2": 70.9}, "structure": {"cell": {"a": 12.067, "b": 3.815, "c": 6.567, "beta": 120.87}, "sites": [["Pt", "4i", 0.2496, 0, 0.2639], ["Te", "4i", 0.1166, 0, 0.7922], ["S", "4i", 0.3671, 0, 0.6954]], "relaxed_in": "r²SCAN+rVV10", "starting_structure": "a calculated one from the Alexandria database"}, "ground_state": {"method": "r²SCAN+rVV10", "program": "dft", "energy_above_hull_meV_per_atom": 36, "magnetic_order": "none"}, "notes_on_the_results": {"notes": ["The plasma frequency is 1.94 eV along b, 1.76 at 12° from a and 1.61 at 12° from the normal to the ab plane, with a root mean square of 1.78. On their own k-mesh, these sums have 0.19 states per eV and atom at the Fermi level.", "The resistivity times λ is 55.1 × 10⁻¹⁶ Ω m² along b, 61.5 at 6° from the normal to the bc plane and 70.9 at 6° from c, with a harmonic mean of 61.8."]}, "run_times": {"this_property": ["r²SCAN+rVV10 single point with band energies, 5 runs (6 atoms, 360 k-points): from 7 s (bands at 153 k-points) to 13 s (bands at 320 k-points) on 16 vCPUs (AMD EPYC), summing to 56 s.", "BoltzTraP2, band interpolation and Boltzmann transport, 3 runs (6 atoms, 5 bands): from 3 s (153 irreducible k-points) to 8 s (1,180 irreducible k-points) on 4 vCPUs (Intel Xeon), summing to 15 s.", "Together these used 16 vCPU-minutes."]}}